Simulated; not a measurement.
{"reaction": "BCl2(OEt) → BCl2 + OEt", "what": "Loss of OEt from dichloro(ethoxy)borane as a radical, in the gas", "ligands": {"OEt": "ethoxo"}, "about": "Each species is calculated as one uncharged molecule in vacuum, in its lowest form found, whatever its form in a real solid, liquid or vapour. Molecules are chosen to fill series, and some have never been made.", "series": ["Loss of OEt from MCl2(OEt) as a radical, in the gas", "Loss of X from BCl2X as a radical, in the gas", "Loss of OEt from B(OEt)Z2 as a radical, in the gas"], "method": {"program": "The DFT code, in Gaussian basis sets, with all electrons and scalar relativity (X2C).", "structures": "Shapes, conformers and spins were searched with the learned potential OrbMol-v2. The lowest few of each spin were then relaxed in PBE0-D3(BJ), which also gave the harmonic vibrations. That used x2c-TZVPPall on C and H, and the energies' basis on other atoms.", "energies": "Single points on those structures, each with a search for lower electronic states, in x2c-TZVPPall (quadruple zeta from K on) with added diffuse functions, and with no counterpoise correction. Open shells are unrestricted, and so is a singlet where that lowers it. Each species has the spin that is lowest in ωB97M-V, which is the main method. ωB97M(2) is a double hybrid.", "CCSD(T)": "On restricted Hartree–Fock orbitals, in x2c-TZVPPall, plus MP2's change on going to x2c-QZVPPall with added diffuse functions. Hf to Hg instead have cc-pwCVTZ-PP and cc-pwCVQZ-PP, with core potentials. The valence is correlated, with any shells just under it, and the rest is frozen. It isn't extrapolated to a complete basis.", "thermal_terms": "An ideal gas at 1 bar, of rigid rotors with PBE0-D3(BJ)'s unscaled harmonic vibrations. The entropy of modes under about 100 cm⁻¹ is damped by Grimme's formula. Only one conformer counts, so entropies and free energies of floppy molecules are rough. All the methods share these terms, and the spin–orbit shift.", "charges_and_bond_orders": "Intrinsic charges and spin populations come from the DFT code's own form of intrinsic atomic orbitals, and bond orders are Wiberg–Mayer indices in similar orbitals.", "spin_orbit_coupling": "Only degenerate radicals' first-order lowering is counted, from their PBE0 orbitals, or for a free atom from the DFT code's built-in PBE atom."}, "check_against_measurements": "This reaction counts as unchecked, as the check had too few cases like it. On 36 measured main-group bond enthalpies (nearly all to H, halogens or alkyls, and none of them to Ga or In), ωB97M-V is off by a mean of 10 kJ/mol (3.1%), and passes the marks that were set beforehand.", "check_of_the_search": "Of 139 random reactions that were searched again, with 2.5 times the effort and other random starts, 0 of 263 species and 2 of 32 saddles came out over 4 kJ/mol lower. The largest fall in a barrier was 41 kJ/mol (13%). The reaction enthalpies moved by a mean of 0.1 kJ/mol (0.04%). That leaves out 1 whose repeat hadn't ended.", "products_less_reactants": {"enthalpy_at_298_K_kJ_per_mol": {"ωB97M-V": 570.3, "PBE0-D3(BJ)": 542.6, "r²SCAN-D4": 529.4, "ωB97M(2)": 572.6, "CCSD(T)": 570.9}, "agreement": "The 5 values agree on its sign. They span 43 kJ/mol, or 8% of ωB97M-V's.", "its_parts_kJ_per_mol": {"ωB97M-V electronic energy": 590.6, "spin–orbit shift": 0.0, "PBE0-D3(BJ) zero-point energy": -24.6, "heating to 298 K": 4.3}, "PBE0-D3(BJ)_entropy_at_298_K_J_per_mol_K": 188, "ωB97M-V_Gibbs_energy_at_1_bar_kJ_per_mol": {"298 K": 514, "500 K": 475, "700 K": 436}, "D3(BJ)_dispersion's_part_of_PBE0's_value_kJ_per_mol": 8.6}, "the_broken_bond_in_PBE0-D3(BJ)": {"ligand": "OEt", "distances_Å": {"B–O": 1.33}, "bond_order": 1.21, "relaxed_force_constant_N_per_m": 694, "ligand's_intrinsic_charge_e": -0.13, "ligand's_Bader_charge_e": -0.76, "electronic_energy_to_part_the_unrelaxed_fragments_kJ_per_mol": 577, "their_relaxation_afterwards_kJ_per_mol": {"the rest": -6, "the ligand": -9}}, "ceilings_on_the_rate": {"method": "A rough ceiling, as no path was searched: the equilibrium constant, times the rate at which the two products would rejoin if every collision of hard spheres 5 Å across did so, and at most kT/h. A barrier to rejoining, a change of spin or the need to line up makes the real rate lower, perhaps by powers of ten. It's the forward rate alone, in the high-pressure limit, so a small molecule at a reactor's pressure can be far slower, and a surface far faster. The rates aren't checked against measurements, and an error of 10 kJ/mol changes one 8-fold at 300 °C. The methods share their entropies, whose error can be tenfold too, and isn't in the spread.", "200 °C": {"log10_of_the_rate_per_s": {"ωB97M-V": -43.2, "PBE0-D3(BJ)": -40.1, "r²SCAN-D4": -38.6, "ωB97M(2)": -43.4, "CCSD(T)": -43.2}, "spread_across_methods_in_powers_of_ten": 4.8, "in_ωB97M-V": {"set_by": "the products' parting", "ΔH_kJ_per_mol": 570, "log10_of_the_prefactor_of_exp(−ΔH/RT)_per_s": 19.8}}, "300 °C": {"log10_of_the_rate_per_s": {"ωB97M-V": -32.2, "PBE0-D3(BJ)": -29.6, "r²SCAN-D4": -28.4, "ωB97M(2)": -32.4, "CCSD(T)": -32.2}, "spread_across_methods_in_powers_of_ten": 3.9, "in_ωB97M-V": {"set_by": "the products' parting", "ΔH_kJ_per_mol": 570, "log10_of_the_prefactor_of_exp(−ΔH/RT)_per_s": 19.8}}, "400 °C": {"log10_of_the_rate_per_s": {"ωB97M-V": -24.5, "PBE0-D3(BJ)": -22.3, "r²SCAN-D4": -21.3, "ωB97M(2)": -24.6, "CCSD(T)": -24.5}, "spread_across_methods_in_powers_of_ten": 3.4, "in_ωB97M-V": {"set_by": "the products' parting", "ΔH_kJ_per_mol": 569, "log10_of_the_prefactor_of_exp(−ΔH/RT)_per_s": 19.7}}}, "species": [{"species": "BCl2(OEt)", "name": "dichloro(ethoxy)borane", "formula": "C2H5BCl2O", "spin": "singlet", "starts_relaxed": {"by the learned potential": 32, "by DFT, until clearly higher": 2}, "in_PBE0-D3(BJ)": {"bonds_to_the_centre": [{"ligand": "Cl", "count": 1, "distances_Å": {"B–Cl": 1.765}, "bond_order": 1.12, "relaxed_force_constant_N_per_m": 322, "ligand's_intrinsic_charge_e": -0.12}, {"ligand": "Cl", "count": 1, "distances_Å": {"B–Cl": 1.753}, "bond_order": 1.15, "relaxed_force_constant_N_per_m": 348, "ligand's_intrinsic_charge_e": -0.1}, {"ligand": "OEt", "count": 1, "distances_Å": {"B–O": 1.33}, "bond_order": 1.21, "relaxed_force_constant_N_per_m": 694, "ligand's_intrinsic_charge_e": -0.13}], "angles_degrees": {"Cl–B–Cl": [119], "Cl–B–O": [118, 123]}, "centre's_charge_e": {"intrinsic": 0.34, "Bader": 2.18}, "dipole_moment_D": 2.62, "highest_filled_level_eV": -8.87, "orbital_gap_eV": 8.53, "zero_point_energy_kJ_per_mol": 205.6, "entropy_at_298_K_J_per_mol_K": 361, "strongest_harmonic_infrared_bands_[cm⁻¹,km/mol]": [[970, 385], [1312, 72], [1366, 267], [1406, 82], [1448, 176]], "atoms_Å": "B 0.000 0.000 0.000; Cl -0.828 0.415 -1.502; Cl 1.701 0.392 0.158; C -2.120 -2.409 0.507; C -1.978 -1.002 1.029; O -0.609 -0.596 1.022; H -1.508 -3.100 1.088; H -1.816 -2.468 -0.539; H -3.161 -2.728 0.577; H -2.297 -0.934 2.069; H -2.570 -0.301 0.438"}}, {"species": "BCl2", "name": "boron dichloride", "formula": "BCl2", "spin": "doublet", "⟨S²⟩_in_ωB97M-V": 0.752, "starts_relaxed": {"by the learned potential": 8, "by DFT, until clearly higher": 3}, "in_PBE0-D3(BJ)": {"bonds_to_the_centre": [{"ligand": "Cl", "count": 2, "distances_Å": {"B–Cl": 1.719}, "bond_order": 1.35, "relaxed_force_constant_N_per_m": 373, "ligand's_intrinsic_charge_e": -0.01}], "angles_degrees": {"Cl–B–Cl": [125]}, "centre's_charge_e": {"intrinsic": 0.02, "Bader": 1.42}, "centre's_intrinsic_spin_population": 0.88, "dipole_moment_D": 0.28, "highest_filled_level_eV": -6.45, "orbital_gap_eV": 4.4, "zero_point_energy_kJ_per_mol": 11.9, "entropy_at_298_K_J_per_mol_K": 270, "strongest_harmonic_infrared_bands_[cm⁻¹,km/mol]": [[282, 1], [703, 19], [1008, 388]], "atoms_Å": "B 0.000 0.000 0.000; Cl -1.614 -0.338 0.486; Cl 0.955 -0.980 -1.041"}}, {"species": "OEt", "name": "ethoxyl radical", "formula": "C2H5O", "smiles": "CC[O]", "spin": "doublet", "⟨S²⟩_in_ωB97M-V": 0.754}], "run_times": ["search over shapes, conformers and spins, with the learned potential OrbMol-v2, 3 runs (3 to 11 atoms): 9 to 68 s each on 4 vCPUs (AMD EPYC, Intel Xeon).", "PBE0-D3(BJ) relaxations and vibrations, in the DFT code, 3 runs (3 to 11 atoms): 45 to 144 s each on 4 vCPUs (AMD EPYC, Intel Xeon).", "single points in four functionals, with PBE0's charges and bond orders, in the DFT code, 3 runs (3 to 11 atoms): 13 to 73 s each on 4 vCPUs (AMD EPYC).", "CCSD(T) in a triple-zeta basis, and MP2 in a quadruple-zeta one, in the DFT code (11 atoms): 38 s on 16 vCPUs (AMD EPYC).", "CCSD(T) in a triple-zeta basis, and MP2 in a quadruple-zeta one, in the DFT code (3 atoms): 8 s on 4 vCPUs (AMD EPYC).", "CCSD(T) in a triple-zeta basis, and MP2 in a quadruple-zeta one, in the DFT code (8 atoms): 27 s on 8 vCPUs (AMD EPYC).", "PBE0-D3(BJ) single points of the two unrelaxed fragments, in the DFT code (8 atoms): 10 s on 4 vCPUs (AMD EPYC)."]}